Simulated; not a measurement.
{"formula": "BaPbSnCl6", "space_group": "P4_2nm", "property": "Bader charges", "method": {"name": "r²SCAN+rVV10, with Bader's analysis of the density", "program": "our DFT code", "known_error": "In our tests on over 100 crystals, our DFT code's and VASP's mean charges of an element differed by 0.01 e in the median, and by about 0.3 e at most, in perchlorates, where our DFT code's match a calculation with all the electrons."}, "notes": ["A Bader charge is not an oxidation state: in a salt it's usually smaller, and in an alloy it also counts how the atoms share the space.", "Our own script averages the atoms' charges, and gives any maximum of the density on a bond between two like atoms of a non-metal or metalloid to those atoms.", "The values leave out spin–orbit coupling.", "The remaining notes are on the crystal's structure and ground state.", "Without spin–orbit coupling, the gap in r²SCAN+rVV10 of a halide of Tl or Pb is typically about 10% too narrow.", "With spin–orbit coupling a gap in r²SCAN+rVV10 is usually too narrow, so it needn't be nearer the real one than the gap without."], "structure": {"cell": {"a": 6.766, "c": 13.503}, "sites": [["Ba", "2a", 0, 0, 0], ["Pb", "2a", 0, 0, 0.3319], ["Sn", "2a", 0, 0, 0.6676], ["Cl", "4c", 0.1854, 0.1854, 0.5021], ["Cl", "4c", 0.199, 0.199, 0.822], ["Cl", "4c", 0.2041, 0.2041, 0.1752]], "relaxed_in": "r²SCAN+rVV10", "starting_structure": "a calculated one from the Alexandria database"}, "values": {"mean_charges_e": {"Ba": 1.63, "Pb": 1.36, "Sn": 1.38, "Cl": -0.73}, "mean_basin_volumes_Å3": {"Ba": 28.0, "Pb": 24.7, "Sn": 22.6, "Cl": 36.6}}, "ground_state": {"method": "r²SCAN+rVV10", "program": "our DFT code", "energy_above_hull_meV_per_atom": 109, "magnetic_order": "none"}, "notes_on_the_results": {"notes": ["The basins leave out 4% of the cell, where the density is under 0.001 electrons per bohr³."]}, "run_times": {"this_property": ["Our DFT code, r²SCAN+rVV10 single point with Bader charges (18 atoms, 64 k-points): 51 s on 4 vCPUs (Intel Xeon)."]}}